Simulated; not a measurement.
{"formula": "WMnPt6", "space_group": "P4/mmm", "property": "magnetic ground state among collinear orders", "method": {"name": "r²SCAN", "program": "dft", "known_error": "On metals of V to Ni other than oxides and halides in our tests, it told rightly whether a magnet has a net moment or is an antiferromagnet in 82 of 96, made strong magnets' net moments 14% too large on average, and gave moments to 13 of 22 that have no magnetic order. Its competing phases and elements may have used any of our builds. Put on one zero, their energies agreed within 0.13 meV per atom in nine of ten, but about one magnetic run in fifty ended in another state."}, "notes": ["The moments are spins alone, and a site's is that within a sphere whose radius is about 0.4 of its atom's shortest bond.", "The values with spin–orbit coupling rest on a further run, with no atom moved and the spins started along c. All the others leave it out.", "Plain r²SCAN's moments in the antiferromagnetic metals that we tested were about right where the measured ones are large, but 1 to 2 μB too high where those are about 2 μB or less. Plain r²SCAN also gives moments, small or large, to many metals that have no magnetic order."], "caution": "Some of these results are doubtful; see the notes after them.", "values": {"magnetic_order": "antiferromagnetic", "kind_of_order_is_decided_in_this_method": true, "net_moment_μB_per_formula_unit": 0.0, "site_moments_μB": {"Mn": [4.24, -4.24]}, "with_spin_orbit": {"sizes_of_spin_moments_μB": {"Mn": 4.23}}, "without_it_on_the_same_k_points": {"sizes_of_spin_moments_μB": {"Mn": 4.24}}, "list_of_orders": [{"order": "the ground state's order (spins opposed in half of the Mn–Mn pairs at 3.94 Å and all at 7.85 Å)", "energy_meV_per_magnetic_atom": -16.9}, {"order": "spins opposed in half of the Mn–Mn pairs at 3.94 Å and none at 7.85 Å", "energy_meV_per_magnetic_atom": -15.1}, {"order": "parallel spins", "energy_meV_per_magnetic_atom": 0}, {"order": "spins opposed in none of the Mn–Mn pairs at 3.94 Å and all at 7.85 Å", "energy_meV_per_magnetic_atom": 16.5}, {"order": "spins opposed in all of the Mn–Mn pairs at 3.94 Å and all at 7.85 Å", "energy_meV_per_magnetic_atom": 42}]}, "structure": {"cell": {"a": 3.936, "c": 7.84}, "sites": [["W", "1a", 0, 0, 0], ["Mn", "1b", 0, 0, 0.5], ["Pt", "1c", 0.5, 0.5, 0], ["Pt", "1d", 0.5, 0.5, 0.5], ["Pt", "4i", 0, 0.5, 0.2433]], "relaxed_in": "r²SCAN", "starting_structure": "a calculated one, made by putting other elements into a structure from the Materials Project or the Crystallography Open Database and relaxing it with the learned potential PET-OMat"}, "ground_state": {"method": "r²SCAN", "program": "dft", "energy_above_hull_meV_per_atom": 11}, "notes_on_the_results": {"notes": ["By their coarse meshes of k-points, the list's energies can be several meV off.", "Spins are opposed in half of the Mn–Mn pairs at 3.94 Å and in all at 5.57 Å. The spins form alternating (101) layers, 3.5 Å apart.", "This is the lowest state found from seven collinear starts. The list's distances and energies, per Mn, are from rougher runs with fewer k-points, on the structure relaxed from parallel spins. With the two compared states relaxed and with the full k-points, this state lies 15.4 meV per Mn below parallel spins. The list leaves out further states, from +42 up."]}}